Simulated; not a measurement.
{"material": "amorphous SiO₂/largely crystalline HfO₂ with an oxide layer of 50% Gd and 50% Sc, at 3.6×10¹⁴ cations/cm²", "family": "thinner and thicker dipole layers between amorphous silica and largely crystalline hafnia", "design": {"dopant": "Gd", "codopant": "Sc", "share": 50, "cations": 4}, "added_cations_1e14_per_cm2": {"Gd": 1.81, "Sc": 1.81}, "method": "Learned potentials made this structure. NEP89 quenched the two films, and PET-MAD relaxed them, and then, with every mass set to 25 u, melted the middle of the stack at 5000 K, held it at 3200 K for 4.5 ps, cooled it to 1400 K in 9 ps and then to 100 K, and relaxed it. r²SCAN in VASP at 420 eV (PAW, Γ point, dipole correction) then relaxed it for up to 12 steps, towards 0.12 eV/Å. Atoms tagged 0 stayed where the potentials put them, and those tagged 2 moved as one body. A threshold shift is the vacuum step of a blank, which is the same stack with a layer of HfO₂, less this stack's. The learned potential is poor for open 4f shells, so it melted Y in place of Gd, and only the DFT relaxation tells the two apart. There Gd is trivalent, with its 4f electrons held in the core, so their levels are left out of the gap. Our DFT code has no PAW file of Eu, Gd or Yb with 4f in the core, so VASP calculated these cells. The undoped ones are our DFT code's. The blank's layer has as many cations as this one. What HSE06 adds to the blank is taken from a blank with eight. No cell was tested for whether bonds still join the silica to the hafnia.", "check_against_measurements": "At this dose the method failed its check. With La, Al and Y, mean shifts from the blank were 0.165 V off, where predicting no shift gives 0.166, though the three came out in the measured order. From the stack with no layer, which wasn't the check's zero, they were 0.05 V off. The measured values were interpolated or scaled from other doses, and the other elements and quantities are unchecked at this one. Measured with Gd alone, in other stacks: about −0.35 V from a cap of unknown dose, though +0.11 V without the gate's silicon overlayer (Caraveo-Frescas et al., Applied Physics Letters, 2012). Measured with Sc alone, in other stacks: −0.05 V for a whole film of its oxide, with fixed charge taken out (Adachi et al., ECS Transactions 11(4), 157, 2007).", "limits": "There is no silicon channel, gate metal or fixed charge, and the layer was put at the interface by hand. The potentials have no explicit long-range electrostatics. PET-MAD's energies favour large dipoles more than r²SCAN's do, so it probably exaggerates differences between layers. The slab's free faces can set its gap. The melt's height is fixed by an assumed volume for each oxide, which the added thickness mostly repeats.", "note": "This is one small glass. Its step scatters from glass to glass by 0.6 to 1.2 V, depending on the layer, so only the mean of many is a prediction. A state's shares are of its weight inside VASP's PAW spheres, and another division would give other shares.", "zero_of_the_shifts": "The blank only adds HfO₂ to HfO₂, which should shift nothing, yet its vacuum step lies 0.21 ± 0.05 V from that of the stack with no layer, for an unknown cause. So the zero of these shifts is unsure by about that much, and those from the blank were mostly more negative than the measured ones. This layer's mean shift is negative from the blank and positive from the stack with no layer, so the calculation doesn't show which way it moves a threshold.", "threshold_shift_of_all_cells_V": {"mean": -0.132, "standard_error": 0.083, "cells": 128, "mean_from_the_stack_with_no_layer": 0.081}, "r2SCAN": {"vacuum_step_hafnia_less_silica_eV": -2.394, "slab_gap_eV": 3.47, "highest_filled_state_shares": {"O": 0.99, "Si": 0.01, "Hf": 0.0, "Sc": 0.0, "Gd": 0.0}, "lowest_empty_state_shares": {"O": 0.14, "Si": 0.0, "Hf": 0.86, "Sc": 0.0, "Gd": 0.0}, "threshold_shift_V": 1.881, "largest_force_left_eV_per_angstrom": 0.175, "dopants": {"Gd": {"effective_coordination_number": 4.74, "oxygen_bond_angstrom": 2.214, "share_of_its_oxygens_on_Si": 0.7, "share_of_its_oxygens_on_Hf": 0.4}, "Sc": {"effective_coordination_number": 4.63, "oxygen_bond_angstrom": 2.065, "share_of_its_oxygens_on_Si": 0.44, "share_of_its_oxygens_on_Hf": 0.67}}, "Si_O_Si_bridges": 43, "oxygens_on_one_Si": 10, "O_O_bonds": 0}, "structure_from_the_learned_potentials": {"cell_angstrom": [10.5, 10.5, 28.0], "elements": "O O O Si O O Si O O Si Si Si O O Si Si O Si O Si O Si Si Si O O Si O Si O O O Si Si O O Si O O Si O O Si O O O O O O O O O O Si O Si Si O O Si O O O O O O O O Si O O O O Hf Hf O O O O O O O O Hf Hf O O Hf O O O Hf O O O O Hf Hf O O O O Hf O Hf O O O Hf O Hf Hf O O O O O Hf Hf Hf O O O Hf Hf O O Hf O Hf O O O Hf O Hf O O O O Hf O Hf O Sc O O O O O O Sc Gd Gd", "tags": "0110111100111100010000100000110111010111101111010000110011100111100010102121122122212112121111111122221112222122121112211221221112222211211222111111111111", "positions_angstrom": [[9.99, 1.163, 5.459], [9.871, 8.43, 14.165], [4.856, 0.501, 12.991], [6.334, 0.602, 7.249], [10.436, 8.429, 9.412], [7.585, 4.216, 12.873], [7.642, 5.66, 12.217], [0.93, 8.957, 11.792], [8.33, 4.993, 7.952], [7.31, 4.896, 9.216], [0.057, 1.546, 9.335], [4.22, 8.595, 9.952], [5.175, 9.836, 15.411], [1.275, 5.142, 10.54], [10.016, 8.405, 7.84], [2.273, 7.023, 7.069], [2.165, 5.665, 6.171], [5.675, 0.551, 14.385], [5.89, 4.426, 8.535], [10.462, 2.546, 6.248], [2.137, 4.033, 8.24], [7.879, 7.685, 6.026], [9.397, 6.856, 14.292], [8.198, 4.75, 6.335], [9.816, 9.944, 7.339], [5.176, 10.099, 6.697], [4.969, 8.501, 6.919], [7.59, 0.715, 6.231], [3.923, 3.742, 11.412], [7.592, 5.696, 10.536], [8.616, 7.689, 7.463], [8.12, 6.268, 15.173], [1.008, 3.76, 11.431], [0.75, 9.284, 13.38], [2.608, 6.528, 8.594], [7.58, 3.03, 9.561], [9.007, 10.452, 6.014], [0.021, 3.858, 12.645], [3.775, 4.592, 10.053], [7.577, 1.388, 9.715], [4.679, 10.051, 10.566], [3.49, 7.952, 6.475], [4.847, 6.529, 12.376], [0.226, 0.267, 13.57], [9.124, 0.954, 9.778], [4.669, 2.328, 11.154], [8.546, 9.016, 5.262], [2.482, 3.35, 12.034], [6.987, 0.029, 8.614], [0.841, 7.789, 7.118], [8.214, 6.169, 5.492], [1.482, 3.083, 5.888], [4.493, 7.357, 10.994], [5.238, 0.815, 11.426], [6.249, 7.796, 6.181], [5.566, 3.624, 7.136], [2.413, 5.132, 9.384], [5.093, 7.543, 16.682], [1.065, 0.295, 9.638], [2.477, 4.132, 6.656], [10.492, 2.224, 7.831], [6.445, 6.68, 12.595], [6.812, 0.942, 11.085], [2.617, 8.786, 9.773], [0.528, 2.702, 10.328], [5.664, 2.043, 7.449], [4.088, 3.887, 6.508], [4.992, 8.235, 8.508], [1.123, 9.261, 10.188], [6.736, 4.058, 6.088], [0.109, 5.908, 14.879], [9.41, 3.754, 5.905], [3.58, 0.476, 20.724], [8.979, 0.412, 18.566], [2.167, 5.733, 21.209], [7.551, 3.986, 16.986], [2.473, 7.677, 16.849], [8.788, 2.235, 22.688], [8.79, 9.23, 22.69], [2.368, 5.816, 19.08], [1.052, 0.484, 20.924], [6.303, 3.985, 20.924], [0.73, 9.234, 22.736], [6.583, 5.942, 16.548], [10.084, 0.483, 22.316], [1.964, 8.902, 14.361], [4.769, 9.059, 18.737], [2.168, 9.233, 21.209], [9.031, 6.368, 12.771], [8.789, 5.735, 22.691], [2.684, 2.298, 19.015], [8.969, 3.859, 18.514], [5.034, 5.673, 18.494], [7.217, 0.443, 14.077], [8.153, 5.728, 18.949], [10.422, 7.297, 17.432], [3.506, 0.415, 18.635], [6.511, 2.16, 17.108], [8.831, 7.478, 20.731], [3.538, 9.231, 22.682], [8.832, 0.479, 20.733], [0.73, 2.234, 22.737], [1.057, 9.098, 17.517], [2.322, 9.172, 19.096], [3.803, 7.313, 18.442], [6.304, 0.486, 20.923], [3.578, 3.98, 20.726], [1.05, 3.983, 20.921], [4.831, 7.483, 22.311], [0.082, 4.199, 17.335], [7.42, 9.234, 21.216], [2.166, 2.234, 21.208], [5.439, 1.992, 15.21], [5.978, 2.234, 22.737], [7.538, 7.807, 17.122], [4.775, 3.197, 17.34], [10.145, 2.062, 18.55], [4.831, 0.482, 22.309], [10.084, 3.983, 22.315], [4.0, 3.6, 15.52], [2.226, 2.672, 15.534], [1.053, 7.483, 20.923], [6.305, 7.485, 20.926], [3.569, 4.218, 18.616], [4.831, 3.983, 22.31], [5.978, 5.733, 22.738], [7.599, 2.222, 18.956], [6.147, 9.313, 17.316], [4.08, 7.162, 13.625], [7.418, 2.234, 21.216], [3.536, 2.232, 22.679], [3.538, 5.735, 22.68], [0.731, 5.732, 22.735], [10.084, 7.482, 22.315], [9.716, 2.243, 15.485], [8.845, 7.638, 18.63], [3.58, 7.479, 20.724], [5.305, 0.755, 17.881], [10.125, 9.274, 18.986], [8.829, 3.982, 20.733], [7.419, 5.734, 21.218], [5.978, 9.236, 22.737], [0.768, 2.037, 16.708], [10.243, 0.038, 16.824], [1.097, 5.821, 16.652], [4.578, 4.879, 12.394], [2.19, 0.349, 17.135], [7.637, 0.409, 16.901], [5.379, 5.051, 15.343], [2.908, 4.845, 16.743], [7.553, 9.334, 19.078], [3.686, 8.277, 15.094], [9.098, 0.165, 14.887], [9.248, 4.004, 14.215]]}, "structure_after_r2SCAN": {"cell_angstrom": [10.5, 10.5, 28.0], "elements": "O O O Si O O Si O O Si Si Si O O Si Si O Si O Si O Si Si Si O O Si O Si O O O Si Si O O Si O O Si O O Si O O O O O O O O O O Si O Si Si O O Si O O O O O O O O Si O O O O Hf Hf O O O O O O O O Hf Hf O O Hf O O O Hf O O O O Hf Hf O O O O Hf O Hf O O O Hf O Hf Hf O O O O O Hf Hf Hf O O O Hf Hf O O Hf O Hf O O O Hf O Hf O O O O Hf O Hf O Sc O O O O O O Sc Gd Gd", "tags": "0110111100111100010000100000110111010111101111010000110011100111100010102121122122212112121111111122221112222122121112211221221112222211211222111111111111", "positions_angstrom": [[9.99, 1.163, 5.459], [9.872, 9.081, 13.802], [4.729, 0.666, 12.832], [6.334, 0.602, 7.249], [10.422, 8.494, 9.414], [7.594, 4.682, 12.897], [7.573, 6.042, 12.086], [1.133, 9.146, 11.682], [8.33, 4.993, 7.952], [7.31, 4.896, 9.216], [0.013, 1.613, 9.34], [4.138, 8.669, 9.849], [5.186, 10.512, 15.213], [1.211, 5.202, 10.469], [10.016, 8.405, 7.84], [2.273, 7.023, 7.069], [2.165, 5.665, 6.171], [5.655, 1.126, 14.087], [5.89, 4.426, 8.535], [10.462, 2.546, 6.248], [2.137, 4.033, 8.24], [7.879, 7.685, 6.026], [9.434, 7.509, 13.91], [8.198, 4.75, 6.335], [9.816, 9.944, 7.339], [5.176, 10.099, 6.697], [4.969, 8.501, 6.919], [7.59, 0.715, 6.231], [3.808, 3.838, 11.436], [7.513, 5.845, 10.443], [8.616, 7.689, 7.463], [8.269, 6.934, 14.918], [0.889, 3.873, 11.405], [0.823, 9.8, 13.128], [2.608, 6.528, 8.594], [7.606, 3.088, 9.585], [9.007, 10.452, 6.014], [-0.083, 4.179, 12.584], [3.758, 4.761, 10.132], [7.561, 1.427, 9.677], [4.554, 10.152, 10.445], [3.49, 7.952, 6.475], [4.668, 6.721, 12.344], [0.358, 0.81, 13.037], [9.096, 0.972, 9.782], [4.613, 2.486, 11.076], [8.546, 9.016, 5.262], [2.366, 3.409, 11.986], [6.987, 0.029, 8.614], [0.841, 7.789, 7.118], [8.214, 6.169, 5.492], [1.482, 3.083, 5.888], [4.252, 7.464, 10.954], [5.121, 0.932, 11.264], [6.249, 7.796, 6.181], [5.566, 3.624, 7.136], [2.386, 5.156, 9.37], [5.258, 8.226, 16.328], [1.071, 0.408, 9.575], [2.477, 4.132, 6.656], [10.492, 2.224, 7.831], [6.259, 6.932, 12.421], [6.7, 1.019, 10.989], [2.578, 8.884, 9.497], [0.382, 2.778, 10.358], [5.664, 2.043, 7.449], [4.088, 3.887, 6.508], [4.992, 8.235, 8.508], [1.146, 9.368, 10.061], [6.736, 4.058, 6.088], [0.24, 6.641, 14.401], [9.41, 3.754, 5.905], [3.676, 1.22, 20.182], [9.106, 1.142, 18.04], [2.264, 6.476, 20.667], [7.764, 4.607, 16.459], [2.649, 8.361, 16.466], [8.884, 2.978, 22.146], [8.886, 9.974, 22.147], [2.487, 6.532, 18.566], [1.148, 1.227, 20.381], [6.4, 4.728, 20.382], [0.827, 9.978, 22.193], [6.74, 6.663, 16.309], [10.18, 1.226, 21.774], [1.918, 9.534, 14.296], [4.852, 9.802, 18.3], [2.265, 9.976, 20.667], [8.898, 6.962, 12.46], [8.885, 6.478, 22.149], [2.744, 3.022, 18.464], [9.106, 4.55, 18.001], [5.173, 6.361, 18.085], [7.18, 0.996, 13.728], [8.206, 6.46, 18.336], [10.578, 8.012, 16.944], [3.626, 1.129, 18.124], [6.586, 2.884, 16.625], [8.928, 8.221, 20.189], [3.634, 9.974, 22.14], [8.928, 1.222, 20.19], [0.826, 2.977, 22.194], [1.185, 9.803, 16.972], [2.41, 9.932, 18.585], [3.951, 8.01, 18.016], [6.4, 1.229, 20.381], [3.675, 4.724, 20.183], [1.147, 4.726, 20.379], [4.928, 8.226, 21.768], [0.182, 4.949, 16.809], [7.516, 9.978, 20.674], [2.263, 2.978, 20.666], [5.436, 2.642, 14.744], [6.074, 2.977, 22.195], [7.684, 8.591, 16.655], [4.91, 3.922, 16.846], [10.272, 2.789, 18.072], [4.927, 1.226, 21.767], [10.18, 4.726, 21.773], [4.156, 4.403, 14.911], [2.406, 3.437, 15.167], [1.15, 8.226, 20.38], [6.401, 8.228, 20.383], [3.684, 4.921, 18.054], [4.928, 4.726, 21.768], [6.075, 6.476, 22.196], [7.718, 2.958, 18.461], [6.276, 10.048, 16.94], [3.895, 7.406, 13.565], [7.515, 2.978, 20.673], [3.633, 2.975, 22.137], [3.635, 6.478, 22.138], [0.828, 6.475, 22.193], [10.18, 8.226, 21.772], [9.893, 2.856, 15.155], [9.007, 8.38, 18.106], [3.677, 8.222, 20.182], [5.456, 1.501, 17.51], [10.249, 10.003, 18.46], [8.925, 4.725, 20.19], [7.515, 6.477, 20.675], [6.074, 9.979, 22.194], [0.988, 2.697, 16.297], [10.364, 0.724, 16.342], [1.273, 6.551, 16.148], [4.356, 4.994, 12.584], [2.335, 1.047, 16.615], [7.733, 1.138, 16.443], [5.628, 5.742, 15.067], [3.106, 5.623, 16.219], [7.689, 10.077, 18.596], [3.779, 8.904, 14.782], [9.186, 0.912, 14.37], [9.29, 4.726, 14.244]]}, "run_times": ["melt and quench of 2 cells with the learned potential PET-MAD, 64 runs (154 atoms): 2,725 to 5,747 s each on 4 vCPUs (AMD EPYC, Intel Xeon).", "r²SCAN relaxation in VASP, 128 runs (154 atoms): 889 to 4,118 s each on 16 vCPUs (AMD EPYC, Intel Xeon).", "HSE06 single point in VASP, 4 runs (154 atoms): 1,072 to 1,148 s each on 16 vCPUs (AMD EPYC, Intel Xeon)."]}